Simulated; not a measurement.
{"formula": "SrCa2WN4", "space_group": "Pbca", "property": "infrared spectrum", "method": {"name": "r²SCAN, from the harmonic vibrations at Γ and the Born charges", "program": "dft", "known_error": "In our tests of r²SCAN on 200 measured infrared and Raman lines of 41 crystals, half of the frequencies were within 1.6% and nine in ten within 7%, soft ones worst, but no intensity was compared with a measurement."}, "notes": ["By symmetry, the optical modes are 24Ag + 24B1g + 24B2g + 24B3g, seen in Raman spectra alone; 23B1u + 23B2u + 23B3u, seen in infrared spectra alone; and 24Au, seen in neither.", "Only a few kinds of bond are examined in naming a mode's motion, so it may also stretch others.", "The lines are at their harmonic, transverse frequencies. Stability away from Γ wasn't calculated. Intensities are areas, averaged over directions and for a mole of the formula as it's written. A relative one has the largest as 100, and is null where symmetry forbids the line. Brackets give the direction of the field that is absorbed. Only the main shares of the kinetic energy are given.", "The values leave out spin–orbit coupling.", "The remaining notes are on the crystal's structure and ground state.", "The gap in r²SCAN is typically 20 to 30% too narrow, by our tests."], "caution": "Some of these results are doubtful; see the notes after them.", "structure": {"cell": {"a": 9.284, "b": 11.32, "c": 10.15}, "sites": [["Sr", "8c", 0.1881, 0.118, 0.2221], ["Ca", "8c", 0.0284, 0.1018, 0.6216], ["Ca", "8c", 0.1322, 0.6395, 0.533], ["W", "8c", 0.1913, 0.1118, 0.8983], ["N", "8c", 0.0535, 0.0042, 0.8385], ["N", "8c", 0.1056, 0.2309, -0.0014], ["N", "8c", 0.1829, 0.5268, 0.0063], ["N", "8c", 0.2068, 0.6738, 0.7566]], "relaxed_in": "r²SCAN", "starting_structure": "a measured one from the Crystallography Open Database"}, "values": {"infrared_active_lines": 69, "strongest_line_cm-1": 760, "its_intensity_km_per_mol": 1148, "total_intensity_km_per_mol": 7293, "highest_polar_longitudinal_frequency_cm-1": 927, "lines": [{"frequency_cm-1": 51, "symmetry": "Au", "relative_intensity": null, "raman_active": false, "kinetic_energy": "W 44%, Sr 24%, Ca 17%", "motion": "shifts WN₄ groups"}, {"frequency_cm-1": 55, "symmetry": "B2u (∥ b)", "relative_intensity": 0, "raman_active": false, "kinetic_energy": "W 41%, Sr 31%, Ca 17%"}, {"frequency_cm-1": 69, "symmetry": "B1g", "relative_intensity": null, "raman_active": true, "kinetic_energy": "Sr 50%, W 23%, N 17%"}, {"frequency_cm-1": 70, "symmetry": "B1u (∥ c)", "relative_intensity": 0, "raman_active": false, "kinetic_energy": "Sr 45%, W 28%"}, {"frequency_cm-1": 71, "symmetry": "B3g", "relative_intensity": null, "raman_active": true, "kinetic_energy": "Sr 46%, W 37%"}, {"frequency_cm-1": 73, "symmetry": "B2g", "relative_intensity": null, "raman_active": true, "kinetic_energy": "W 37%, N 30%, Sr 21%"}, {"frequency_cm-1": 75, "symmetry": "Au", "relative_intensity": null, "raman_active": false, "kinetic_energy": "W 38%, Sr 24%, Ca 20%"}, {"frequency_cm-1": 75, "symmetry": "B1u (∥ c)", "relative_intensity": 0, "raman_active": false, "kinetic_energy": "W 53%, N 24%, Ca 19%", "motion": "shifts WN₄ groups"}, {"frequency_cm-1": 76, "symmetry": "Ag", "relative_intensity": null, "raman_active": true, "kinetic_energy": "W 47%, Sr 32%", "motion": "shifts WN₄ groups"}, {"frequency_cm-1": 79, "symmetry": "B2g", "relative_intensity": null, "raman_active": true, "kinetic_energy": "Sr 80%"}, {"frequency_cm-1": 84, "symmetry": "Ag", "relative_intensity": null, "raman_active": true, "kinetic_energy": "Sr 65%, W 19%"}, {"frequency_cm-1": 85, "symmetry": "B3u (∥ a)", "relative_intensity": 3, "raman_active": false, "kinetic_energy": "Sr 66%, W 23%"}, {"frequency_cm-1": 85, "symmetry": "B1g", "relative_intensity": null, "raman_active": true, "kinetic_energy": "Sr 61%"}, {"frequency_cm-1": 86, "symmetry": "B3g", "relative_intensity": null, "raman_active": true, "kinetic_energy": "Sr 53%, W 24%, Ca 17%"}, {"frequency_cm-1": 90, "symmetry": "Au", "relative_intensity": null, "raman_active": false, "kinetic_energy": "Sr 79%"}, {"frequency_cm-1": 90, "symmetry": "Ag", "relative_intensity": null, "raman_active": true, "kinetic_energy": "Sr 38%, W 37%"}, {"frequency_cm-1": 92, "symmetry": "B2u (∥ b)", "relative_intensity": 0, "raman_active": false, "kinetic_energy": "Sr 64%, W 22%"}, {"frequency_cm-1": 98, "symmetry": "B2g", "relative_intensity": null, "raman_active": true, "kinetic_energy": "W 46%, Sr 33%"}, {"frequency_cm-1": 103, "symmetry": "Au", "relative_intensity": null, "raman_active": false, "kinetic_energy": "Sr 37%, W 36%, Ca 19%"}, {"frequency_cm-1": 103, "symmetry": "B3u (∥ a)", "relative_intensity": 4, "raman_active": false, "kinetic_energy": "Sr 49%, W 36%"}, {"frequency_cm-1": 104, "symmetry": "B1g", "relative_intensity": null, "raman_active": true, "kinetic_energy": "W 48%, Sr 21%, Ca 20%", "motion": "shifts WN₄ groups"}, {"frequency_cm-1": 105, "symmetry": "B1u (∥ c)", "relative_intensity": 0, "raman_active": false, "kinetic_energy": "Sr 49%, Ca 25%, W 20%"}, {"frequency_cm-1": 106, "symmetry": "B3g", "relative_intensity": null, "raman_active": true, "kinetic_energy": "W 40%, Sr 36%"}, {"frequency_cm-1": 106, "symmetry": "Ag", "relative_intensity": null, "raman_active": true, "kinetic_energy": "Sr 44%, W 43%"}, {"frequency_cm-1": 112, "symmetry": "B3u (∥ a)", "relative_intensity": 0, "raman_active": false, "kinetic_energy": "Sr 42%, W 29%, Ca 19%"}, {"frequency_cm-1": 113, "symmetry": "B1g", "relative_intensity": null, "raman_active": true, "kinetic_energy": "Sr 65%, W 24%"}, {"frequency_cm-1": 115, "symmetry": "B2u (∥ b)", "relative_intensity": 0, "raman_active": false, "kinetic_energy": "Sr 58%, W 25%"}, {"frequency_cm-1": 120, "symmetry": "B2g", "relative_intensity": null, "raman_active": true, "kinetic_energy": "Sr 39%, W 26%, Ca 24%"}, {"frequency_cm-1": 121, "symmetry": "B2u (∥ b)", "relative_intensity": 3, "raman_active": false, "kinetic_energy": "Ca 37%, N 37%, Sr 19%"}, {"frequency_cm-1": 121, "symmetry": "B1u (∥ c)", "relative_intensity": 0, "raman_active": false, "kinetic_energy": "Sr 71%, W 20%"}, {"frequency_cm-1": 122, "symmetry": "Ag", "relative_intensity": null, "raman_active": true, "kinetic_energy": "W 42%, Sr 21%, Ca 19%"}, {"frequency_cm-1": 124, "symmetry": "B3g", "relative_intensity": null, "raman_active": true, "kinetic_energy": "W 37%, Sr 30%, Ca 18%"}, {"frequency_cm-1": 125, "symmetry": "Au", "relative_intensity": null, "raman_active": false, "kinetic_energy": "Sr 51%, W 28%"}, {"frequency_cm-1": 128, "symmetry": "B1g", "relative_intensity": null, "raman_active": true, "kinetic_energy": "W 45%, N 29%, Ca 16%"}, {"frequency_cm-1": 129, "symmetry": "B3u (∥ a)", "relative_intensity": 0, "raman_active": false, "kinetic_energy": "Sr 37%, W 31%, Ca 17%"}, {"frequency_cm-1": 133, "symmetry": "B2g", "relative_intensity": null, "raman_active": true, "kinetic_energy": "Sr 64%, W 19%"}, {"frequency_cm-1": 137, "symmetry": "Au", "relative_intensity": null, "raman_active": false, "kinetic_energy": "Ca 36%, Sr 23%, N 22%"}, {"frequency_cm-1": 139, "symmetry": "Ag", "relative_intensity": null, "raman_active": true, "kinetic_energy": "Sr 51%, Ca 21%, W 20%"}, {"frequency_cm-1": 144, "symmetry": "B3g", "relative_intensity": null, "raman_active": true, "kinetic_energy": "Sr 40%, W 29%, N 18%"}, {"frequency_cm-1": 145, "symmetry": "B1u (∥ c)", "relative_intensity": 11, "raman_active": false, "kinetic_energy": "Sr 68%"}, {"frequency_cm-1": 145, "symmetry": "B3u (∥ a)", "relative_intensity": 0, "raman_active": false, "kinetic_energy": "Sr 41%, W 29%, Ca 16%"}, {"frequency_cm-1": 147, "symmetry": "B1g", "relative_intensity": null, "raman_active": true, "kinetic_energy": "W 41%, Sr 32%, N 19%"}, {"frequency_cm-1": 147, "symmetry": "B2g", "relative_intensity": null, "raman_active": true, "kinetic_energy": "W 54%, Sr 20%, N 16%", "motion": "shifts WN₄ groups"}, {"frequency_cm-1": 150, "symmetry": "B2u (∥ b)", "relative_intensity": 4, "raman_active": false, "kinetic_energy": "Sr 43%, N 28%, Ca 19%"}, {"frequency_cm-1": 151, "symmetry": "B3g", "relative_intensity": null, "raman_active": true, "kinetic_energy": "Ca 58%, N 19%, Sr 15%"}, {"frequency_cm-1": 156, "symmetry": "B1g", "relative_intensity": null, "raman_active": true, "kinetic_energy": "N 26%, Sr 26%, Ca 25%"}, {"frequency_cm-1": 159, "symmetry": "Au", "relative_intensity": null, "raman_active": false, "kinetic_energy": "N 45%, Sr 28%, Ca 22%"}, {"frequency_cm-1": 159, "symmetry": "Ag", "relative_intensity": null, "raman_active": true, "kinetic_energy": "Ca 53%, N 31%, Sr 16%"}, {"frequency_cm-1": 161, "symmetry": "B2u (∥ b)", "relative_intensity": 0, "raman_active": false, "kinetic_energy": "W 31%, Ca 26%, N 25%"}, {"frequency_cm-1": 162, "symmetry": "B3u (∥ a)", "relative_intensity": 2, "raman_active": false, "kinetic_energy": "Ca 57%, N 28%"}, {"frequency_cm-1": 163, "symmetry": "B3g", "relative_intensity": null, "raman_active": true, "kinetic_energy": "Sr 45%, W 41%"}, {"frequency_cm-1": 165, "symmetry": "B1u (∥ c)", "relative_intensity": 5, "raman_active": false, "kinetic_energy": "Ca 48%, N 38%"}, {"frequency_cm-1": 166, "symmetry": "Au", "relative_intensity": null, "raman_active": false, "kinetic_energy": "Ca 60%, W 20%, N 19%"}, {"frequency_cm-1": 170, "symmetry": "B2g", "relative_intensity": null, "raman_active": true, "kinetic_energy": "N 49%, Ca 23%, W 16%"}, {"frequency_cm-1": 171, "symmetry": "B1g", "relative_intensity": null, "raman_active": true, "kinetic_energy": "Ca 46%, N 43%"}, {"frequency_cm-1": 172, "symmetry": "B2u (∥ b)", "relative_intensity": 13, "raman_active": false, "kinetic_energy": "N 34%, Sr 24%, Ca 23%"}, {"frequency_cm-1": 174, "symmetry": "B3u (∥ a)", "relative_intensity": 7, "raman_active": false, "kinetic_energy": "Ca 68%, N 17%"}, {"frequency_cm-1": 182, "symmetry": "Ag", "relative_intensity": null, "raman_active": true, "kinetic_energy": "Ca 58%, N 28%"}, {"frequency_cm-1": 184, "symmetry": "B3g", "relative_intensity": null, "raman_active": true, "kinetic_energy": "N 70%, Ca 15%", "motion": "turns WN₄ groups"}, {"frequency_cm-1": 186, "symmetry": "B3u (∥ a)", "relative_intensity": 1, "raman_active": false, "kinetic_energy": "Ca 54%, N 38%"}, {"frequency_cm-1": 187, "symmetry": "B2g", "relative_intensity": null, "raman_active": true, "kinetic_energy": "Ca 68%"}, {"frequency_cm-1": 187, "symmetry": "B2u (∥ b)", "relative_intensity": 0, "raman_active": false, "kinetic_energy": "Ca 71%, N 15%"}, {"frequency_cm-1": 189, "symmetry": "Au", "relative_intensity": null, "raman_active": false, "kinetic_energy": "Ca 57%, N 38%"}, {"frequency_cm-1": 191, "symmetry": "B3g", "relative_intensity": null, "raman_active": true, "kinetic_energy": "Ca 67%, N 23%"}, {"frequency_cm-1": 191, "symmetry": "B1u (∥ c)", "relative_intensity": 0, "raman_active": false, "kinetic_energy": "Ca 50%, N 43%"}, {"frequency_cm-1": 193, "symmetry": "B1g", "relative_intensity": null, "raman_active": true, "kinetic_energy": "Ca 57%, N 30%"}, {"frequency_cm-1": 199, "symmetry": "B2g", "relative_intensity": null, "raman_active": true, "kinetic_energy": "Ca 60%, N 23%"}, {"frequency_cm-1": 199, "symmetry": "B1u (∥ c)", "relative_intensity": 5, "raman_active": false, "kinetic_energy": "Ca 73%"}, {"frequency_cm-1": 200, "symmetry": "Ag", "relative_intensity": null, "raman_active": true, "kinetic_energy": "Ca 58%, N 31%"}, {"frequency_cm-1": 203, "symmetry": "B1u (∥ c)", "relative_intensity": 2, "raman_active": false, "kinetic_energy": "N 44%, Ca 36%"}, {"frequency_cm-1": 205, "symmetry": "B2u (∥ b)", "relative_intensity": 0, "raman_active": false, "kinetic_energy": "Ca 65%, N 27%"}, {"frequency_cm-1": 205, "symmetry": "B2g", "relative_intensity": null, "raman_active": true, "kinetic_energy": "N 58%, Ca 38%"}, {"frequency_cm-1": 208, "symmetry": "Au", "relative_intensity": null, "raman_active": false, "kinetic_energy": "Ca 49%, N 31%"}, {"frequency_cm-1": 212, "symmetry": "B3g", "relative_intensity": null, "raman_active": true, "kinetic_energy": "Ca 71%, N 19%"}, {"frequency_cm-1": 214, "symmetry": "Ag", "relative_intensity": null, "raman_active": true, "kinetic_energy": "N 48%, Ca 45%"}, {"frequency_cm-1": 216, "symmetry": "B1g", "relative_intensity": null, "raman_active": true, "kinetic_energy": "Ca 70%, N 26%"}, {"frequency_cm-1": 220, "symmetry": "B3u (∥ a)", "relative_intensity": 0, "raman_active": false, "kinetic_energy": "Ca 79%"}, {"frequency_cm-1": 224, "symmetry": "Au", "relative_intensity": null, "raman_active": false, "kinetic_energy": "Ca 54%, N 24%, W 17%"}, {"frequency_cm-1": 224, "symmetry": "B1u (∥ c)", "relative_intensity": 11, "raman_active": false, "kinetic_energy": "Ca 58%, N 22%"}, {"frequency_cm-1": 225, "symmetry": "B3u (∥ a)", "relative_intensity": 16, "raman_active": false, "kinetic_energy": "Ca 43%, N 43%"}, {"frequency_cm-1": 227, "symmetry": "B2u (∥ b)", "relative_intensity": 0, "raman_active": false, "kinetic_energy": "Ca 60%, N 35%"}, {"frequency_cm-1": 227, "symmetry": "B1g", "relative_intensity": null, "raman_active": true, "kinetic_energy": "Ca 70%, N 23%"}, {"frequency_cm-1": 230, "symmetry": "B2u (∥ b)", "relative_intensity": 9, "raman_active": false, "kinetic_energy": "Ca 74%"}, {"frequency_cm-1": 234, "symmetry": "B2g", "relative_intensity": null, "raman_active": true, "kinetic_energy": "Ca 71%, N 20%"}, {"frequency_cm-1": 234, "symmetry": "Ag", "relative_intensity": null, "raman_active": true, "kinetic_energy": "Ca 74%, N 16%"}, {"frequency_cm-1": 235, "symmetry": "B3g", "relative_intensity": null, "raman_active": true, "kinetic_energy": "N 55%, Ca 30%"}, {"frequency_cm-1": 238, "symmetry": "B2u (∥ b)", "relative_intensity": 2, "raman_active": false, "kinetic_energy": "Ca 45%, N 42%"}, {"frequency_cm-1": 238, "symmetry": "B1g", "relative_intensity": null, "raman_active": true, "kinetic_energy": "Ca 65%, N 24%"}, {"frequency_cm-1": 238, "symmetry": "Au", "relative_intensity": null, "raman_active": false, "kinetic_energy": "N 58%, Ca 31%"}, {"frequency_cm-1": 240, "symmetry": "B3u (∥ a)", "relative_intensity": 7, "raman_active": false, "kinetic_energy": "Ca 51%, N 42%"}, {"frequency_cm-1": 241, "symmetry": "B1u (∥ c)", "relative_intensity": 0, "raman_active": false, "kinetic_energy": "N 82%", "motion": "turns WN₄ groups"}, {"frequency_cm-1": 241, "symmetry": "B2g", "relative_intensity": null, "raman_active": true, "kinetic_energy": "Ca 76%, N 17%"}, {"frequency_cm-1": 243, "symmetry": "Ag", "relative_intensity": null, "raman_active": true, "kinetic_energy": "Ca 74%, N 15%"}, {"frequency_cm-1": 246, "symmetry": "B3g", "relative_intensity": null, "raman_active": true, "kinetic_energy": "Ca 85%"}, {"frequency_cm-1": 248, "symmetry": "B2g", "relative_intensity": null, "raman_active": true, "kinetic_energy": "Ca 66%, N 25%"}, {"frequency_cm-1": 250, "symmetry": "Au", "relative_intensity": null, "raman_active": false, "kinetic_energy": "Ca 71%, N 21%"}, {"frequency_cm-1": 252, "symmetry": "B1g", "relative_intensity": null, "raman_active": true, "kinetic_energy": "Ca 80%"}, {"frequency_cm-1": 253, "symmetry": "B1u (∥ c)", "relative_intensity": 0, "raman_active": false, "kinetic_energy": "Ca 60%, N 29%"}, {"frequency_cm-1": 254, "symmetry": "B3g", "relative_intensity": null, "raman_active": true, "kinetic_energy": "Ca 52%, N 43%"}, {"frequency_cm-1": 257, "symmetry": "B3u (∥ a)", "relative_intensity": 4, "raman_active": false, "kinetic_energy": "N 47%, Ca 41%"}, {"frequency_cm-1": 260, "symmetry": "B1u (∥ c)", "relative_intensity": 3, "raman_active": false, "kinetic_energy": "Ca 78%, N 17%"}, {"frequency_cm-1": 260, "symmetry": "Ag", "relative_intensity": null, "raman_active": true, "kinetic_energy": "Ca 72%, N 27%"}, {"frequency_cm-1": 266, "symmetry": "B3u (∥ a)", "relative_intensity": 0, "raman_active": false, "kinetic_energy": "Ca 55%, N 35%"}, {"frequency_cm-1": 270, "symmetry": "Ag", "relative_intensity": null, "raman_active": true, "kinetic_energy": "N 52%, Ca 43%"}, {"frequency_cm-1": 274, "symmetry": "B2u (∥ b)", "relative_intensity": 0, "raman_active": false, "kinetic_energy": "Ca 62%, N 30%"}, {"frequency_cm-1": 275, "symmetry": "B3g", "relative_intensity": null, "raman_active": true, "kinetic_energy": "Ca 55%, N 41%"}, {"frequency_cm-1": 276, "symmetry": "B2g", "relative_intensity": null, "raman_active": true, "kinetic_energy": "Ca 62%, N 30%"}, {"frequency_cm-1": 278, "symmetry": "B1u (∥ c)", "relative_intensity": 2, "raman_active": false, "kinetic_energy": "Ca 75%, N 21%"}, {"frequency_cm-1": 279, "symmetry": "Au", "relative_intensity": null, "raman_active": false, "kinetic_energy": "Ca 73%, N 20%"}, {"frequency_cm-1": 279, "symmetry": "B3g", "relative_intensity": null, "raman_active": true, "kinetic_energy": "Ca 81%, N 16%"}, {"frequency_cm-1": 280, "symmetry": "B1g", "relative_intensity": null, "raman_active": true, "kinetic_energy": "Ca 59%, N 33%"}, {"frequency_cm-1": 290, "symmetry": "Ag", "relative_intensity": null, "raman_active": true, "kinetic_energy": "N 60%, Ca 36%", "motion": "turns WN₄ groups"}, {"frequency_cm-1": 297, "symmetry": "B2g", "relative_intensity": null, "raman_active": true, "kinetic_energy": "Ca 48%, N 45%"}, {"frequency_cm-1": 297, "symmetry": "B3u (∥ a)", "relative_intensity": 5, "raman_active": false, "kinetic_energy": "Ca 53%, N 44%"}, {"frequency_cm-1": 300, "symmetry": "B1g", "relative_intensity": null, "raman_active": true, "kinetic_energy": "N 59%, Ca 36%"}, {"frequency_cm-1": 301, "symmetry": "Au", "relative_intensity": null, "raman_active": false, "kinetic_energy": "Ca 60%, N 38%"}, {"frequency_cm-1": 309, "symmetry": "B2u (∥ b)", "relative_intensity": 0, "raman_active": false, "kinetic_energy": "Ca 50%, N 45%"}, {"frequency_cm-1": 343, "symmetry": "Au", "relative_intensity": null, "raman_active": false, "kinetic_energy": "N 84%", "motion": "bends WN₄ groups"}, {"frequency_cm-1": 347, "symmetry": "B3u (∥ a)", "relative_intensity": 0, "raman_active": false, "kinetic_energy": "N 80%", "motion": "bends WN₄ groups"}, {"frequency_cm-1": 352, "symmetry": "Ag", "relative_intensity": null, "raman_active": true, "kinetic_energy": "N 83%", "motion": "bends WN₄ groups"}, {"frequency_cm-1": 357, "symmetry": "B2u (∥ b)", "relative_intensity": 1, "raman_active": false, "kinetic_energy": "N 94%", "motion": "bends WN₄ groups"}, {"frequency_cm-1": 358, "symmetry": "B2g", "relative_intensity": null, "raman_active": true, "kinetic_energy": "N 92%", "motion": "bends WN₄ groups"}, {"frequency_cm-1": 360, "symmetry": "B1g", "relative_intensity": null, "raman_active": true, "kinetic_energy": "N 86%", "motion": "bends WN₄ groups"}, {"frequency_cm-1": 361, "symmetry": "B1u (∥ c)", "relative_intensity": 21, "raman_active": false, "kinetic_energy": "N 85%", "motion": "bends WN₄ groups"}, {"frequency_cm-1": 367, "symmetry": "B3u (∥ a)", "relative_intensity": 26, "raman_active": false, "kinetic_energy": "N 86%", "motion": "bends WN₄ groups"}, {"frequency_cm-1": 370, "symmetry": "B3u (∥ a)", "relative_intensity": 0, "raman_active": false, "kinetic_energy": "N 95%", "motion": "bends WN₄ groups"}, {"frequency_cm-1": 370, "symmetry": "Ag", "relative_intensity": null, "raman_active": true, "kinetic_energy": "N 84%", "motion": "bends WN₄ groups"}, {"frequency_cm-1": 371, "symmetry": "B2u (∥ b)", "relative_intensity": 20, "raman_active": false, "kinetic_energy": "N 87%", "motion": "bends WN₄ groups"}, {"frequency_cm-1": 373, "symmetry": "B3g", "relative_intensity": null, "raman_active": true, "kinetic_energy": "N 90%", "motion": "bends WN₄ groups"}, {"frequency_cm-1": 378, "symmetry": "B3g", "relative_intensity": null, "raman_active": true, "kinetic_energy": "N 92%", "motion": "bends WN₄ groups"}, {"frequency_cm-1": 379, "symmetry": "Au", "relative_intensity": null, "raman_active": false, "kinetic_energy": "N 92%", "motion": "bends WN₄ groups"}, {"frequency_cm-1": 379, "symmetry": "B2g", "relative_intensity": null, "raman_active": true, "kinetic_energy": "N 90%", "motion": "bends WN₄ groups"}, {"frequency_cm-1": 380, "symmetry": "B1u (∥ c)", "relative_intensity": 6, "raman_active": false, "kinetic_energy": "N 88%", "motion": "bends WN₄ groups"}, {"frequency_cm-1": 381, "symmetry": "Ag", "relative_intensity": null, "raman_active": true, "kinetic_energy": "N 93%", "motion": "bends WN₄ groups"}, {"frequency_cm-1": 385, "symmetry": "B1g", "relative_intensity": null, "raman_active": true, "kinetic_energy": "N 94%", "motion": "bends WN₄ groups"}, {"frequency_cm-1": 388, "symmetry": "B2g", "relative_intensity": null, "raman_active": true, "kinetic_energy": "N 93%", "motion": "bends WN₄ groups"}, {"frequency_cm-1": 391, "symmetry": "B1u (∥ c)", "relative_intensity": 4, "raman_active": false, "kinetic_energy": "N 90%", "motion": "bends WN₄ groups"}, {"frequency_cm-1": 392, "symmetry": "B2u (∥ b)", "relative_intensity": 3, "raman_active": false, "kinetic_energy": "N 86%", "motion": "bends WN₄ groups"}, {"frequency_cm-1": 392, "symmetry": "B1g", "relative_intensity": null, "raman_active": true, "kinetic_energy": "N 86%", "motion": "bends WN₄ groups"}, {"frequency_cm-1": 394, "symmetry": "Au", "relative_intensity": null, "raman_active": false, "kinetic_energy": "N 98%", "motion": "bends WN₄ groups"}, {"frequency_cm-1": 397, "symmetry": "B2u (∥ b)", "relative_intensity": 3, "raman_active": false, "kinetic_energy": "N 90%", "motion": "bends WN₄ groups"}, {"frequency_cm-1": 399, "symmetry": "B3g", "relative_intensity": null, "raman_active": true, "kinetic_energy": "N 90%", "motion": "bends WN₄ groups"}, {"frequency_cm-1": 399, "symmetry": "B3u (∥ a)", "relative_intensity": 3, "raman_active": false, "kinetic_energy": "N 89%", "motion": "bends WN₄ groups"}, {"frequency_cm-1": 404, "symmetry": "Ag", "relative_intensity": null, "raman_active": true, "kinetic_energy": "N 97%", "motion": "bends WN₄ groups"}, {"frequency_cm-1": 406, "symmetry": "Au", "relative_intensity": null, "raman_active": false, "kinetic_energy": "N 91%", "motion": "bends WN₄ groups"}, {"frequency_cm-1": 411, "symmetry": "B3g", "relative_intensity": null, "raman_active": true, "kinetic_energy": "N 95%", "motion": "bends WN₄ groups"}, {"frequency_cm-1": 413, "symmetry": "B1u (∥ c)", "relative_intensity": 7, "raman_active": false, "kinetic_energy": "N 94%", "motion": "bends WN₄ groups"}, {"frequency_cm-1": 418, "symmetry": "B1g", "relative_intensity": null, "raman_active": true, "kinetic_energy": "N 96%", "motion": "bends WN₄ groups"}, {"frequency_cm-1": 432, "symmetry": "B2g", "relative_intensity": null, "raman_active": true, "kinetic_energy": "N 95%", "motion": "bends WN₄ groups"}, {"frequency_cm-1": 433, "symmetry": "Au", "relative_intensity": null, "raman_active": false, "kinetic_energy": "N 91%", "motion": "bends WN₄ groups"}, {"frequency_cm-1": 436, "symmetry": "B3g", "relative_intensity": null, "raman_active": true, "kinetic_energy": "N 93%", "motion": "bends WN₄ groups"}, {"frequency_cm-1": 436, "symmetry": "B2g", "relative_intensity": null, "raman_active": true, "kinetic_energy": "N 94%", "motion": "bends WN₄ groups"}, {"frequency_cm-1": 437, "symmetry": "Ag", "relative_intensity": null, "raman_active": true, "kinetic_energy": "N 95%", "motion": "bends WN₄ groups"}, {"frequency_cm-1": 439, "symmetry": "B3u (∥ a)", "relative_intensity": 6, "raman_active": false, "kinetic_energy": "N 98%", "motion": "bends WN₄ groups"}, {"frequency_cm-1": 441, "symmetry": "B1u (∥ c)", "relative_intensity": 0, "raman_active": false, "kinetic_energy": "N 90%", "motion": "bends WN₄ groups"}, {"frequency_cm-1": 444, "symmetry": "B2u (∥ b)", "relative_intensity": 1, "raman_active": false, "kinetic_energy": "N 96%", "motion": "bends WN₄ groups"}, {"frequency_cm-1": 446, "symmetry": "B1g", "relative_intensity": null, "raman_active": true, "kinetic_energy": "N 94%", "motion": "bends WN₄ groups"}, {"frequency_cm-1": 738, "symmetry": "Ag", "relative_intensity": null, "raman_active": true, "kinetic_energy": "N 90%", "motion": "stretches W–N antisymmetrically"}, {"frequency_cm-1": 739, "symmetry": "B2g", "relative_intensity": null, "raman_active": true, "kinetic_energy": "N 91%", "motion": "stretches W–N antisymmetrically"}, {"frequency_cm-1": 741, "symmetry": "B2u (∥ b)", "relative_intensity": 44, "raman_active": false, "kinetic_energy": "N 91%", "motion": "stretches W–N antisymmetrically"}, {"frequency_cm-1": 750, "symmetry": "B3g", "relative_intensity": null, "raman_active": true, "kinetic_energy": "N 91%", "motion": "stretches W–N antisymmetrically"}, {"frequency_cm-1": 750, "symmetry": "B1g", "relative_intensity": null, "raman_active": true, "kinetic_energy": "N 91%", "motion": "stretches W–N antisymmetrically"}, {"frequency_cm-1": 750, "symmetry": "Au", "relative_intensity": null, "raman_active": false, "kinetic_energy": "N 91%", "motion": "stretches W–N antisymmetrically"}, {"frequency_cm-1": 755, "symmetry": "Ag", "relative_intensity": null, "raman_active": true, "kinetic_energy": "N 91%", "motion": "stretches W–N antisymmetrically"}, {"frequency_cm-1": 756, "symmetry": "B3u (∥ a)", "relative_intensity": 42, "raman_active": false, "kinetic_energy": "N 91%", "motion": "stretches W–N antisymmetrically"}, {"frequency_cm-1": 756, "symmetry": "B1u (∥ c)", "relative_intensity": 49, "raman_active": false, "kinetic_energy": "N 91%", "motion": "stretches W–N antisymmetrically"}, {"frequency_cm-1": 760, "symmetry": "B2u (∥ b)", "relative_intensity": 100, "raman_active": false, "kinetic_energy": "N 92%", "motion": "stretches W–N antisymmetrically"}, {"frequency_cm-1": 767, "symmetry": "B1u (∥ c)", "relative_intensity": 2, "raman_active": false, "kinetic_energy": "N 92%", "motion": "stretches W–N antisymmetrically"}, {"frequency_cm-1": 771, "symmetry": "B3u (∥ a)", "relative_intensity": 74, "raman_active": false, "kinetic_energy": "N 92%", "motion": "stretches W–N antisymmetrically"}, {"frequency_cm-1": 776, "symmetry": "Au", "relative_intensity": null, "raman_active": false, "kinetic_energy": "N 91%", "motion": "stretches W–N antisymmetrically"}, {"frequency_cm-1": 776, "symmetry": "B3g", "relative_intensity": null, "raman_active": true, "kinetic_energy": "N 92%", "motion": "stretches W–N antisymmetrically"}, {"frequency_cm-1": 781, "symmetry": "B1g", "relative_intensity": null, "raman_active": true, "kinetic_energy": "N 91%", "motion": "stretches W–N antisymmetrically"}, {"frequency_cm-1": 782, "symmetry": "B1u (∥ c)", "relative_intensity": 91, "raman_active": false, "kinetic_energy": "N 91%", "motion": "stretches W–N antisymmetrically"}, {"frequency_cm-1": 784, "symmetry": "Ag", "relative_intensity": null, "raman_active": true, "kinetic_energy": "N 92%", "motion": "stretches W–N antisymmetrically"}, {"frequency_cm-1": 789, "symmetry": "B2g", "relative_intensity": null, "raman_active": true, "kinetic_energy": "N 91%", "motion": "stretches W–N antisymmetrically"}, {"frequency_cm-1": 797, "symmetry": "Au", "relative_intensity": null, "raman_active": false, "kinetic_energy": "N 92%", "motion": "stretches W–N antisymmetrically"}, {"frequency_cm-1": 819, "symmetry": "B3u (∥ a)", "relative_intensity": 4, "raman_active": false, "kinetic_energy": "N 92%", "motion": "stretches W–N antisymmetrically"}, {"frequency_cm-1": 823, "symmetry": "B3g", "relative_intensity": null, "raman_active": true, "kinetic_energy": "N 92%", "motion": "stretches W–N antisymmetrically"}, {"frequency_cm-1": 824, "symmetry": "B2u (∥ b)", "relative_intensity": 0, "raman_active": false, "kinetic_energy": "N 92%", "motion": "stretches W–N antisymmetrically"}, {"frequency_cm-1": 832, "symmetry": "B2g", "relative_intensity": null, "raman_active": true, "kinetic_energy": "N 93%", "motion": "stretches W–N antisymmetrically"}, {"frequency_cm-1": 835, "symmetry": "B1g", "relative_intensity": null, "raman_active": true, "kinetic_energy": "N 93%", "motion": "stretches W–N antisymmetrically"}, {"frequency_cm-1": 920, "symmetry": "B3u (∥ a)", "relative_intensity": 1, "raman_active": false, "kinetic_energy": "N 99%", "motion": "stretches W–N symmetrically"}, {"frequency_cm-1": 921, "symmetry": "Ag", "relative_intensity": null, "raman_active": true, "kinetic_energy": "N 100%", "motion": "stretches W–N symmetrically"}, {"frequency_cm-1": 922, "symmetry": "Au", "relative_intensity": null, "raman_active": false, "kinetic_energy": "N 99%", "motion": "stretches W–N symmetrically"}, {"frequency_cm-1": 922, "symmetry": "B1g", "relative_intensity": null, "raman_active": true, "kinetic_energy": "N 99%", "motion": "stretches W–N symmetrically"}, {"frequency_cm-1": 923, "symmetry": "B2g", "relative_intensity": null, "raman_active": true, "kinetic_energy": "N 99%", "motion": "stretches W–N symmetrically"}, {"frequency_cm-1": 924, "symmetry": "B1u (∥ c)", "relative_intensity": 0, "raman_active": false, "kinetic_energy": "N 100%", "motion": "stretches W–N symmetrically"}, {"frequency_cm-1": 927, "symmetry": "B2u (∥ b)", "relative_intensity": 0, "raman_active": false, "kinetic_energy": "N 99%", "motion": "stretches W–N symmetrically"}, {"frequency_cm-1": 927, "symmetry": "B3g", "relative_intensity": null, "raman_active": true, "kinetic_energy": "N 99%", "motion": "stretches W–N symmetrically"}]}, "ground_state": {"method": "r²SCAN", "program": "dft", "energy_above_hull_meV_per_atom": 0, "magnetic_order": "none"}, "notes_on_the_results": {"notes": ["The second strongest line, at 782 cm⁻¹, is 91% as strong as the strongest, so a small error could make them change places.", "The Born charges, as means over directions and each element's atoms, are 2.46 for Sr, 2.34 for Ca, 2.68 for W and −2.46 for N. A line's dipole needn't follow from the mean Born charges, since their principal values run from 1.76 to 3.01 for Sr, from 1.86 to 2.80 for Ca and from −4.27 to −1.41 for N."]}, "run_times": {"this_property": ["r²SCAN DFPT Γ-point phonons, permittivity and Born charges with their ground state (64 atoms, 12 k-points, further k-points of its own for the field's response): 7.9 min on 16 vCPUs (Intel Xeon Platinum 8488C)."]}}